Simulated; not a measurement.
{"formula": "SrGaO(BO3)", "space_group": "Pbam", "property": "band gap", "method": {"name": "HSE06, without phonons or spin–orbit coupling, but for the values that name the coupling", "program": "dft", "known_error": "In our tests on crystals other than halides to which it gave 4 to 6 eV, HSE06 missed 14 measured band gaps by 0.4 eV on average, nearly always too narrow, and 28 edges of absorption by as much, either way."}, "caution": "The crystal's structure or ground state is in some doubt; see the notes after the results.", "structure": {"cell": {"a": 9.036, "b": 15.44, "c": 5.912}, "sites": [["Sr", "4g", 0.0726, 0.121, 0], ["Sr", "4h", 0.2138, 0.9796, 0.5], ["Ga", "8i", 0.0379, 0.6536, 0.2493], ["B", "4g", 0.2063, 0.425, 0], ["B", "4h", 0.0178, 0.1873, 0.5], ["O", "4g", 0.1547, 0.6454, 0], ["O", "4g", 0.1614, 0.9674, 0], ["O", "4h", 0.0294, 0.0993, 0.5], ["O", "4h", 0.1229, 0.6078, 0.5], ["O", "8i", 0.0105, 0.2309, 0.2956], ["O", "8i", 0.1406, 0.4034, 0.2037]], "relaxed_in": "r²SCAN", "starting_structure": "a calculated one from the Materials Project"}, "values": {"band_gap_eV": 5.6, "gap_type": "direct", "valence_top_at": "Γ", "conduction_bottom_at": "Γ", "least_direct_gap_eV": 5.6, "band_gap_with_spin_orbit_eV": 5.6}, "ground_state": {"method": "r²SCAN", "program": "dft", "energy_above_hull_meV_per_atom": 5, "band_gap_eV": 4.44, "magnetic_order": "none"}, "notes_on_the_results": {"notes": ["Spin–orbit coupling doesn't change the gap in r²SCAN on this structure, and so is taken not to change HSE06's.", "The remaining notes are on the crystal's structure and ground state.", "The crystal's relaxation began in space group P2_12_12 with 56 atoms in the primitive cell, and ended within 0.03 Å of the higher symmetry of space group Pbam.", "The crystal lies 5 meV per atom above another structure of this formula, a measured one (COD 1511162) in space group Pccn."]}, "run_times": {"this_property": ["HSE06 single point with band energies (56 atoms, 8 k-points, bands at 4 k-points): 52 s on 32 vCPUs (AMD EPYC).", "r²SCAN+SOC single point with band energies (56 atoms, 12 k-points, with a search for the band edges over many further k-points): 75 s on 16 vCPUs (AMD EPYC).", "Together these used 48 vCPU-minutes.", "Of these, the runs added for a study of the band edges with spin–orbit coupling (methods run: r²SCAN+SOC) used 20 vCPU-minutes.", "A calculation may also rest on runs that weren't added for it."]}}